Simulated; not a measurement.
{"formula": "Ir2WAl", "space_group": "P4/mmm", "property": "relaxed structure and formation energy", "method": {"name": "r²SCAN", "program": "our DFT code", "known_error": "On alloys and other crystals with few anions or none in our tests, it missed measured formation enthalpies by 0.05 eV per atom and volumes by 1.5% on average. Its competing phases and elements may have used any of our builds. Put on one zero, their energies agreed within 0.13 meV per atom in nine of ten, but about one magnetic run in fifty ended in another state."}, "notes": ["A learned potential took the relaxation's first steps, and DFT finished it. No distortion of lower symmetry was looked for, except any that an order of spins or orbitals brings, so the crystal may be unstable against one.", "The values with spin–orbit coupling rest on a further run, with no atom moved. All the others leave it out. In our tests on six compounds, our DFT code and VASP differed by 0.01 eV per atom on average in the coupling's effect on the formation energy.", "The hull is built from a list of measured and predicted phases of these elements, in the same method. Most of those were relaxed by a learned potential and then loosely by DFT, which in a few left the potential's cell as it was.", "In our tests the cohesive energies of 22 transition metals missed by 0.4 eV per atom on average, and a compound carries its elements' errors in proportion.", "The states at the Fermi level are averaged over about 0.1 eV.", "The formation energy is relative to fcc Ir, bcc W and fcc Al.", "Our list of phases has no other structure of this formula, so none was compared."], "structure": {"cell": {"a": 2.838, "c": 7.02}, "sites": [["Ir", "2g", 0, 0, 0.2681], ["W", "1c", 0.5, 0.5, 0], ["Al", "1d", 0.5, 0.5, 0.5]], "relaxed_in": "r²SCAN", "before_relaxation": {"source": "a calculated one from the Alexandria database", "space_group": "P4/mmm", "cell": {"a": 2.862, "c": 7.056}, "sites": [["Ir", "2g", 0, 0, 0.2678], ["W", "1c", 0.5, 0.5, 0], ["Al", "1d", 0.5, 0.5, 0.5]]}}, "values": {"formation_energy_eV_per_atom": -0.664, "energy_above_hull_meV_per_atom": 5, "cohesive_energy_eV_per_atom": 7.12, "band_gap_eV": 0.0, "states_at_fermi_level_per_eV_per_atom": 0.21, "unenhanced_sommerfeld_coefficient_mJ_per_K2_per_mol_of_atoms": 0.49, "density_g_per_cm3": 17.48, "volume_Å3_per_atom": 14.14, "magnetic_order": "none", "formation_energy_with_spin_orbit_eV_per_atom": -0.641, "band_gap_with_spin_orbit_eV": 0.0, "states_at_fermi_level_with_spin_orbit_per_eV_per_atom": 0.21, "dimensions_of_bonding": 3, "is_polar": false, "nearest_neighbours_Å": {"Ir–Al": 2.58, "Ir–W": 2.75}, "neighbours": {"Ir": "4 Al at 2.58 Å, 4 W at 2.75 Å and 4 Ir at 2.84 Å", "W": "8 Ir at 2.75 Å and 4 W at 2.84 Å [cuboctahedron]", "Al": "8 Ir at 2.58 Å and 4 Al at 2.84 Å [cuboctahedron]"}, "shortest_distances_of_other_pairs_Å": {"W–Al": 3.51}, "lowest_mixture_of_other_formulas": [{"formula": "IrAl", "space_group": "Pm-3m", "share_of_atoms": 0.5, "formation_energy_eV_per_atom": -1.037, "structure_is_from": "the Materials Project"}, {"formula": "WIr", "space_group": "Pmma", "share_of_atoms": 0.5, "formation_energy_eV_per_atom": -0.301, "structure_is_from": "the Materials Project"}], "energy_above_that_mixture_meV_per_atom": 5}, "notes_on_the_results": {"notes": ["No lower state came from starting with parallel spins."]}, "run_times": {"relaxation_and_ground_state": ["The learned potential PET-MAD, first guess at the structure, which DFT may not use (4 atoms): 12 s on 4 vCPUs (AMD EPYC).", "Our DFT code, r²SCAN single point, 4 runs (4 atoms): from 4 s (576 k-points, light settings) to 8 s (144 k-points, spin-polarised) on 4 vCPUs, summing to 25 s.", "Our DFT code, r²SCAN relaxation (4 atoms, 648 k-points, 6 steps): 11 s on 4 vCPUs (AMD EPYC).", "Our DFT code, r²SCAN relaxation (4 atoms, 3,888 k-points, 5 steps): 7 s on 16 vCPUs (AMD EPYC).", "Our DFT code, r²SCAN single point with band energies (4 atoms, 768 k-points, bands at 333 k-points): 11 s on 4 vCPUs (AMD EPYC).", "Our DFT code, r²SCAN single point with density of states (4 atoms, 2,744 k-points): 20 s on 4 vCPUs (Intel Xeon).", "Our DFT code, r²SCAN+SOC single point with density of states (4 atoms, 2,744 k-points): 15 s on 16 vCPUs (AMD EPYC).", "Together these used 11 vCPU-minutes."]}}